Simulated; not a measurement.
{"formula": "La4RuPd2", "space_group": "C2/m", "property": "Mössbauer parameters", "of": {"nucleus": "99Ru"}, "method": {"name": "r²SCAN", "program": "dft", "known_error": "In our tests its isomer shifts missed 11 measured ones by 0.06 mm/s on average, of a range of 1.9."}, "notes": ["The parameters are for atoms at rest. Velocities are for the γ ray of 89.4 keV. The coupling is eQVzz, for the excited level's tabulated quadrupole moment Q of +231 mb (Stone, IAEA, INDC(NDS)-0833, 2021).", "The isomer shift is against Ru metal, from the density at the nucleus by a straight line that is fitted to the measured shifts of 11 sites. Four of those are complex ions, which we calculated in salts of our own choice. We haven't compared this nucleus's calculated couplings with measured ones."], "values": {"sites": {"Ru": {"isomer_shift_mm_per_s": 0.4, "quadrupole_coupling_mm_per_s": 0.47, "Vzz_1e21_V_per_m2": 6.02, "asymmetry": 0.12, "Vzz_axis": "towards a neighbouring La"}}}, "structure": {"cell": {"a": 13.731, "b": 4.068, "c": 8.754, "beta": 126.1}, "sites": [["La", "4i", 0.0689, 0, 0.3669], ["La", "4i", 0.3277, 0, 0.9125], ["Ru", "2a", 0, 0, 0], ["Pd", "4i", 0.3824, 0, 0.3161]], "relaxed_in": "r²SCAN", "starting_structure": "a calculated one from the Alexandria database"}, "ground_state": {"method": "r²SCAN", "program": "dft", "energy_above_hull_meV_per_atom": 31, "magnetic_order": "none"}, "notes_on_the_results": {"notes": ["By Löwdin's projections, Ru's d orbitals hold 7.59 electrons, and dxy + dx²−y² − (dxz + dyz)/2 − dz² is +0.09, with z along the axis of Vzz. These counts move charge from anions to cations, so they compare only between sites with like neighbours, and to about 0.03 electron. A positive imbalance makes Vzz more positive, but uneven p orbitals, which aren't counted, often outweigh it."]}, "run_times": {"this_property": ["r²SCAN single point with electric field gradients, 2 runs (7 atoms): 17 s (1,080 k-points) and 28 s (1,920 k-points) on 16 vCPUs (AMD EPYC).", "r²SCAN single point (7 atoms, 480 k-points): 14 s on 16 vCPUs (AMD EPYC).", "Together these used 16 vCPU-minutes."]}}